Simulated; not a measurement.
{"title": "A matched pair for the selective deposition of HfO₂: HfCl₄, with AcOH as the inhibitor, on Cu(111) and on ZrO₂", "precursor": "HfCl₄ [hafnium tetrachloride]", "inhibitor": "AcOH [acetic acid]", "co-reactant": "H₂O [water]", "series": ["Selective deposition: HfCl₄ [hafnium tetrachloride], after each inhibitor, on two surfaces. The first is bare Cu(111), and the second is hydroxylated monoclinic ZrO₂(-111), with 4.5 bridging OH per nm²", "Selective deposition: HfCl₄ [hafnium tetrachloride], after AcOH [acetic acid], on two surfaces. The first is bare Cu(111), and the second is each member in turn"], "method": "Plane-wave PAW DFT, on periodic slabs. Learned potentials quenched any glass and proposed the poses and paths, and r²SCAN+rVV10 refined the lowest, so it gives the structures, bond lengths and charges. The other functionals' energies are single points on those structures, with hybrids only where the slab has a gap. A lower pose or path may exist, and only a few sorts of first reaction were searched. On a layer those were up to three sorts at what is left of the surface, and one attack on the inhibitor.", "known_errors": "Such calculations failed our test of whether they predict a measured selectivity. A kinetic rule, which we fixed beforehand, turned their energies into a call of growth on one surface, on the other, or with no selectivity. It was right for 22 of 50 published cases (44%), where always saying “no selectivity” is right for 25. Of the 25 selective cases it got 6 and had 3 backwards, and it called 9 of the other 25 selective. Where all the functionals agreed it was right for 19 of 38. On 24 further cases it got 11, as does that same guess. This tests the slabs, the energies and that rule together, and says nothing of any one energy's accuracy. The simpler comparisons of rates that are given here weren't tested themselves, and neither they nor the methods' agreement should be read as a forecast of whether or where a film grows. Each surface is one small, ideal patch, which is taken to stay as it is. A rate is that of the most reactive site that was found, however scarce, so a face with few such sites can seem as reactive as one with many. Steps, grain boundaries, dirt, later reactions, the precursor's decomposition in the gas and the growth of nuclei are left out, so a ratio of first steps' rates isn't a film's selectivity. This method's transition states missed our check against measurements: r²SCAN+rVV10 put 18 of 19, mostly of small molecules on silicon and metals, lower against the gas than experiments do, and was off by 0.38 eV on average (76% of their mean size, or 3.7 decades in a rate at 250 °C), and rev-vdW-DF2 by 0.30 eV (59%). A second check judged r²SCAN+rVV10's mean errors by pass marks that we fixed beforehand. Its measurements are mostly of small molecules, and its desorptions mostly of weakly bound ones, near 200 K. The 55 free-energy barriers to desorption from metals were 22% off, mostly too high, which passes, but is no better than guessing one value for all (rev-vdW-DF2 was 30% off, mostly too low, and misses). Without Au and Ag r²SCAN+rVV10's error is 32%, which would miss. The 31 on bare oxides and graphite were 18% off, which passes (rev-vdW-DF2 was 29% off, and misses). The 20 prefactors of desorption were 1.5 decades off, mostly too high, which only just passes, but is no better than guessing one value for all. The 16 free-energy barriers to a first reaction on metals were 26% off, mostly too low, which misses (rev-vdW-DF2 was 26% off, mostly too low, and misses). The 14 free-energy barriers to a layer's decomposition on metals were 51% off, mostly too high, which misses, and is no better than guessing one value for all (rev-vdW-DF2 was 50% off, and misses). The worst was four times too high, in a perfect layer that left its fragments no free site, and 3 more layers gave no value. The 10 chances that a precursor reacts at a collision were 4.2 decades off, too high in 8, which misses, and is no better than guessing one value for all (rev-vdW-DF2 was 4.0 decades off, too high in 8, and misses). About half of those references are our estimates from the dose that saturates a face, whereas the calculation is for its best site. The 12 chances that H₂ or CH₄ reacts at a collision with a metal were 1.6 decades off, too high in 12, which passes (rev-vdW-DF2 was 1.0 decades off, too high in 10, and passes). The 43 full layers' densities were 27% off, which misses. On metals the outcome was right for 42 of 43 molecules that react on heating, and 18 of 27 that leave whole, which misses. Another 5 of its slowest cases hadn't ended. No rate was checked for a precursor of Mo, Ru or Hf, on a native oxide, or for any precursor on a layer.", "definitions": "Energies are electronic ones, in eV, with no zero-point term. A binding energy, a top and a reaction energy count from the surface and the molecule apart, and are negative where they lie lower. A reaction's top is its highest saddle, or what stands in for one, and its products may lie higher still. Its barrier is that top above the whole molecule's bound state, as it's given. No barrier was searched between that state and the gas or a path's start, so the desorption barrier is taken as the binding's size. A reaction's values are those of the site where its path was followed, and its product may lie lower at another. A table of the fastest reaction's rates takes each method's own fastest at each temperature. But on a layer each reaction's way in from the gas was followed too, and gives the top where it's the harder step. A layer's loss counts from the intact layer, with any co-reactant apart. It's that of one of the better-held molecules, so a weaker one may go sooner, and the last ones later. A method that has no value for it is given r²SCAN+rVV10's in the fates. Those and the uptakes are a freshly dosed layer's, before any co-reactant. A star marks what is bound to the surface, and ·H a molecule or ligand that has taken up a hydrogen.", "rates": {"about": "Rates are by transition-state theory, from each named method's energies on r²SCAN+rVV10's structures, with a value for each temperature. The spread is the range of the methods' logarithms. rev-vdW-DF2 and optB88-vdW are close kin, so their agreement shows little. Gases are ideal, with their translation, rigid rotation, symmetry number and spin. Calculated vibrations are r²SCAN+rVV10's harmonic ones, of the whole molecule and of the surface's light atoms that it engages. A small imaginary one counts as real, and any under 50 cm⁻¹ is raised to that. Vibrations from the clean face are r²SCAN+rVV10's harmonic ones for the same sort of state without the inhibitor, so they leave out any entropy that crowding takes. Estimated vibrations come from a rule of ours, which turns a gas's rigid motions into soft vibrations and is fitted to calculated ones, so their prefactors are only typical ones. On 919 calculated states, most of them outside that fit, it misses the free energy's thermal part by 12% on average (about 13-fold in a rate at 280 °C), and by far more with bulky ligands, so it's shifted to match a like calculated state where there is one. Every site is taken to cover 0.2 nm², to match the calculated one, to ignore its neighbours and to trap each molecule that strikes it while it's empty. Desorption follows from that by detailed balance. “At once” marks a constant over kT/h, about 10¹³ s⁻¹, where this theory fails and no spread is given. A reaction's rate is how fast an unreacted site is converted for good, if that were its only reaction. A product can fall back until its by-product leaves, or until a further step uses it up, which is assumed to take a second. Only the time that a site spends unreacted is counted, so a rate can exceed that step's. A reaction with no barrier, whose product lies below the bound molecule, is taken straight from the gas, with no wait as that molecule, so its rate is an upper limit. A layer's group that leaves as a molecule counts as lost only once it's in the gas. An H atom that splits off an arriving molecule on a metal is assumed not to return. The rate includes the wait for a molecule, so it can't exceed the collisions, and methods that all reach that limit may still differ on the barrier. Tunnelling, other conformers and a weakly bound molecule's free gliding are left out, so the spread isn't the whole error. These are single steps on an ideal face, and not rates of growth.", "celsius": [150, 250, 350], "pressures_Pa": {"precursor": 10, "inhibitor": 100, "co-reactant": 100}}, "surfaces": {"Cu(111)": {"is": "bare Cu(111)", "work_function_eV": {"r²SCAN+rVV10": 4.93}}, "ZrO₂": {"is": "hydroxylated monoclinic ZrO₂(-111), with 4.5 bridging OH per nm²", "note": "Every OH bridges two Zr, whereas half of those on the like face of HfO₂ are terminal, so the two differ in their sites as well as their cation.", "slab's_band_edges_from_the_vacuum_eV": {"r²SCAN+rVV10": {"highest_filled": -6.52, "lowest_empty": -2.09}, "HSE06-D3(BJ)": {"highest_filled": -7.22, "lowest_empty": -1.67}}}}, "precursor_on_the_clean_surfaces": {"Cu(111)": {"cell": "0.88 nm², 64 atoms before the gas, 4×4 k-points and 510 eV", "whole_molecule": {"held_by": "4 bonds between its Hf and the face's Cu and 3 bonds between its Cl and the face's Cu", "shortest_distances_Å": {"its Hf to the face's Cu": 2.51, "its Cl to the face's Cu": 2.43}, "its_most_stretched_bond": "Hf–Cl, by 8%", "bader_charge_of_the_bound_molecule_e": -0.3, "binding_energy_eV": {"r²SCAN+rVV10": -1.24, "rev-vdW-DF2": -0.72, "optB88-vdW": -0.78, "spread": "0.52 eV (42%)"}, "vibrations": "calculated", "desorption": {"log10_prefactor_per_second_at_250_C": 16.5, "log10_rate_constant_per_second": {"r²SCAN+rVV10": [3.0, 5.6, 7.4], "rev-vdW-DF2": [9.2, 10.6, 11.6], "optB88-vdW": [8.5, 10.1, 11.1], "spread": [6.2, 5.0, 4.2]}}}, "fastest_reaction_by_r²SCAN+rVV10_at_250_C": {"equation": "HfCl₄ → HfCl₃* + Cl*", "doubts": ["Some of these results are doubtful; see the notes after them."], "sort": "scission of its Hf–Cl bond", "lengths_at_its_top_Å": {"Hf–Cl, parting": 2.95}, "bader_charge_of_the_gas's_atoms_at_its_end_e": -0.21, "vibrations": "calculated", "log10_prefactor_per_second_at_250_C": 12.8, "notes_on_the_results": {"doubts": ["By r²SCAN+rVV10 at 250 °C its product mostly falls back, so its rate rests on the assumed further step, and would be higher if that is quicker, as when its parts move apart on the metal or one of them desorbs."]}}}, "ZrO₂": {"cell": "1.33 nm², 126 atoms before the gas, 1×1 k-points and 540 eV", "doubts": ["Some of these results are doubtful; see the notes after them."], "whole_molecule": {"held_by": "2 bonds between its Hf and the face's O, 2 bonds between its Cl and the face's Zr and 1 hydrogen bond between its Cl and the face's H", "shortest_distances_Å": {"its Hf to the face's O": 2.09, "its Cl to the face's Zr": 2.78, "its Cl to the face's H": 2.09}, "its_most_stretched_bond": "Hf–Cl, by 11%", "bader_charge_of_the_bound_molecule_e": -0.18, "binding_energy_eV": {"r²SCAN+rVV10": -3.46, "rev-vdW-DF2": -2.94, "optB88-vdW": -3.14, "HSE06-D3(BJ)": -3.88, "ωB97M-V": -3.7, "spread": "0.94 eV (27%)"}, "vibrations": "calculated", "desorption": {"log10_prefactor_per_second_at_250_C": 17.4, "log10_rate_constant_per_second": {"r²SCAN+rVV10": [-22.8, -15.1, -9.9], "rev-vdW-DF2": [-16.5, -10.0, -5.6], "optB88-vdW": [-18.9, -12.0, -7.3], "HSE06-D3(BJ)": [-27.7, -19.1, -13.2], "ωB97M-V": [-25.6, -17.3, -11.8], "spread": [11.2, 9.1, 7.6]}}}, "fastest_reaction_by_r²SCAN+rVV10_at_250_C": {"equation": "O–H* + HfCl₄ → O–HfCl₃* + HCl", "doubts": ["Some of these results are doubtful; see the notes after them."], "sort": "exchange of its Cl with the face's O–H", "lengths_at_its_top_Å": {"O–H, parting": 1.11, "H–Cl, forming": 1.68, "Hf–O, forming": 1.95}, "reaction_energy_with_the_by_product_in_the_gas_eV": {"r²SCAN+rVV10": -1.85, "rev-vdW-DF2": -1.54, "optB88-vdW": -1.66, "HSE06-D3(BJ)": -2.25, "ωB97M-V": -2.0, "spread": "0.71 eV (38%)"}, "desorption_barrier_of_the_by_product_eV": {"r²SCAN+rVV10": 0.56, "rev-vdW-DF2": 0.51, "optB88-vdW": 0.56, "HSE06-D3(BJ)": 0.61, "ωB97M-V": 0.51, "spread": "0.10 eV (18%)"}, "vibrations": "calculated and estimated", "log10_prefactor_per_second_at_250_C": 13.2, "notes_on_the_results": {"doubts": ["A stretch of its way has no located saddle, and a higher one may lie there.", "Its top has no imaginary vibration among the atoms that were moved, so it's very flat, or needs more of the face to move.", "One of its bonds parts where no saddle was located, so its saddle is that of another stage.", "Its saddle is very loose, or another motion's."]}}, "other_reactions": [{"equation": "HfCl₄ → HfCl₃* + Cl*", "doubts": ["Some of these results are doubtful; see the notes after them."], "notes_on_the_results": {"doubts": ["At 250 °C its product mostly falls back.", "Its product is only a shoulder just past the saddle, and no settled form of it was found.", "Its top has no imaginary vibration among the atoms that were moved, so it's very flat, or needs more of the face to move.", "Its saddle is very loose, or another motion's."]}}], "notes_on_the_results": {"doubts": ["The face has rearranged under the bound molecule, in that 1 of its Zr–O bonds parted. The binding includes that, and no barrier to it was searched for."]}}}, "inhibitor_on_the_clean_surfaces": {"Cu(111)": {"cell": "0.88 nm², 64 atoms before the gas, 4×4 k-points and 540 eV", "whole_molecule": {"held_by": "1 bond between its O and the face's Cu", "shortest_distances_Å": {"its O to the face's Cu": 2.08}, "bader_charge_of_the_bound_molecule_e": -0.03, "binding_energy_eV": {"r²SCAN+rVV10": -0.67, "rev-vdW-DF2": -0.47, "optB88-vdW": -0.52, "spread": "0.20 eV (30%)"}, "vibrations": "calculated", "desorption": {"log10_prefactor_per_second_at_250_C": 16.1, "log10_rate_constant_per_second": {"r²SCAN+rVV10": [9.0, 10.4, 11.3], "rev-vdW-DF2": [11.4, 12.3, 12.9], "optB88-vdW": [10.8, 11.8, 12.5], "spread": [2.4, 1.9, 1.6]}}}, "fastest_reaction_by_r²SCAN+rVV10_at_250_C": {"equation": "AcOH → OAc* + H*, by O–H scission", "doubts": ["Some of these results are doubtful; see the notes after them."], "sort": "scission of its O–H bond", "lengths_at_its_top_Å": {"O–H, parting": 1.51}, "bader_charge_of_the_gas's_atoms_at_its_end_e": -0.95, "reaction_energy_eV": {"r²SCAN+rVV10": -1.16, "rev-vdW-DF2": -0.72, "optB88-vdW": -0.79, "spread": "0.44 eV (38%)"}, "vibrations": "calculated", "log10_prefactor_per_second_at_250_C": 13.1, "notes_on_the_results": {"doubts": ["By r²SCAN+rVV10 at 250 °C its H could return within a second, so its rate holds only if that H is carried off."]}}, "other_reactions": [{"equation": "AcOH → C₂H₃O₂* + H*, by C–H scission", "r²SCAN+rVV10": {"reaction_energy_eV": -0.23}}]}, "ZrO₂": {"cell": "1.33 nm², 126 atoms before the gas, 1×1 k-points and 540 eV", "doubts": ["Some of these results are doubtful; see the notes after them."], "whole_molecule": {"held_by": "1 bond between its O and the face's Zr and 1 hydrogen bond between its H and the face's O", "shortest_distances_Å": {"its O to the face's Zr": 2.22, "its H to the face's O": 1.36}, "its_most_stretched_bond": "O–H, by 13%", "bader_charge_of_the_bound_molecule_e": -0.03, "binding_energy_eV": {"r²SCAN+rVV10": -1.53, "rev-vdW-DF2": -1.36, "optB88-vdW": -1.48, "HSE06-D3(BJ)": -1.56, "ωB97M-V": -1.49, "spread": "0.20 eV (13%)"}, "vibrations": "calculated", "desorption": {"log10_prefactor_per_second_at_250_C": 17.1, "log10_rate_constant_per_second": {"r²SCAN+rVV10": [-0.8, 2.6, 4.9], "rev-vdW-DF2": [1.2, 4.2, 6.3], "optB88-vdW": [-0.1, 3.2, 5.4], "HSE06-D3(BJ)": [-1.2, 2.3, 4.7], "ωB97M-V": [-0.3, 3.1, 5.3], "spread": [2.4, 1.9, 1.6]}}}, "fastest_reaction_by_r²SCAN+rVV10_at_250_C": {"equation": "OH* + AcOH → OAc* + H₂O", "doubts": ["Some of these results are doubtful; see the notes after them."], "sort": "condensation of its O–H with the face's O–H group", "reaction_energy_with_the_by_product_in_the_gas_eV": {"r²SCAN+rVV10": -1.11, "rev-vdW-DF2": -1.0, "optB88-vdW": -1.07, "HSE06-D3(BJ)": -1.2, "ωB97M-V": -1.16, "spread": "0.20 eV (18%)"}, "desorption_barrier_of_the_by_product_eV": {"r²SCAN+rVV10": 0.59, "rev-vdW-DF2": 0.48, "optB88-vdW": 0.52, "HSE06-D3(BJ)": 0.47, "ωB97M-V": 0.52, "spread": "0.12 eV (20%)"}, "vibrations": "calculated", "notes_on_the_results": {"doubts": ["No barrier was found on the path to its product, so its rate is an upper limit."]}}, "other_reactions": [{"equation": "AcOH → OAc* + H*, by O–H scission", "r²SCAN+rVV10": {"reaction_energy_eV": -1.54}, "notes_on_the_results": {"doubts": ["No barrier was found.", "At 250 °C its product mostly falls back."]}}], "notes_on_the_results": {"doubts": ["The face has rearranged under the bound molecule, in that 1 of its Zr–O bonds parted. The binding includes that, and no barrier to it was searched for."]}}}, "inhibitor_layers": {"Cu(111)": {"form": "a layer of C₂H₃O₂ from AcOH, held by O–Cu bonds (AcOH → C₂H₃O₂* + ½ H₂)", "molecules_in_the_cell": 10, "molecules_per_nm2": 6.7, "height_Å": 4.5, "bonds_to_the_face": {"O–Cu": {"for_each_molecule": 2.2, "mean_Å": 2.01}}, "share_of_the_face_hidden_from_above": 0.97, "widest_opening_from_above_Å": 0.6, "widest_opening_with_one_missing_Å": 2.1, "energy_of_adding_the_first_eV": {"r²SCAN+rVV10": -0.81, "rev-vdW-DF2": -0.52, "optB88-vdW": -0.62, "spread": "0.29 eV (36%)"}, "loss_by_heat": {"equation": "C₂H₃O₂* → C₂H₃O* + O*", "doubts": ["An acid's layer on a metal may also decompose by C–H scission, which wasn't searched, and so may go far sooner than this.", "Some of these results are doubtful; see the notes after them."], "reaction_energy_eV": {"r²SCAN+rVV10": 2.23, "rev-vdW-DF2": 2.28, "optB88-vdW": 2.32, "spread": "0.09 eV (4%)"}, "vibrations": "calculated and estimated", "log10_rate_of_crossing_its_top_per_molecule_per_second": {"r²SCAN+rVV10": [-14.0, -8.8, -5.3], "rev-vdW-DF2": [-14.0, -8.8, -5.3], "optB88-vdW": [-14.5, -9.2, -5.6], "spread": [0.5, 0.4, 0.3]}, "notes_on_the_results": {"doubts": ["By r²SCAN+rVV10 at 250 °C its product mostly falls back, so its rate of crossing is an upper limit on its decomposing by this path.", "In C₂H₃O₂* → C₂H₃O* + O* nothing was followed to the gas. Its products lie where the path ended, which may be far above their lowest places. So the molecule may decompose nearly as fast as it crosses that top.", "At the top of C₂H₃O₂* → CH₃* + CO₂ one of the face's Cu atoms is pulled 3.0 Å out of it. The top's energy includes that, so it isn't the reaction's on a flat face."]}}, "loss_by_H₂O": {"equation": "C₂H₃O₂* + H₂O → AcOH + OH*", "doubts": ["Some of these results are doubtful; see the notes after them."], "reaction_energy_with_the_by_product_in_the_gas_eV": {"r²SCAN+rVV10": 0.68, "rev-vdW-DF2": 0.58, "optB88-vdW": 0.72, "spread": "0.14 eV (21%)"}, "vibrations": "calculated", "log10_rate_per_molecule_per_second": {"r²SCAN+rVV10": [-0.4, 0.9, 1.3], "rev-vdW-DF2": [-1.0, -0.6, -0.3], "optB88-vdW": [-1.1, -0.4, -0.1], "spread": [0.7, 1.5, 1.6]}, "notes_on_the_results": {"doubts": ["This is of H₂O's binding. The face has rearranged under the bound molecule, in that 2 of its Cu–O bonds parted. The binding includes that, and no barrier to it was searched for."]}}}, "ZrO₂": {"form": "a layer of C₂H₃O₂ from AcOH, held by O–Zr bonds, in place of some of the face's OH (AcOH + OH* → C₂H₃O₂* + H₂O)", "molecules_in_the_cell": 6, "molecules_per_nm2": 4.5, "height_Å": 3.0, "bonds_to_the_face": {"O–Zr": {"for_each_molecule": 2.5, "mean_Å": 2.29}, "C–Zr": {"for_each_molecule": 0.2, "mean_Å": 2.72}}, "share_of_the_face_hidden_from_above": 0.72, "widest_opening_from_above_Å": 3.2, "widest_opening_with_one_missing_Å": 4.3, "energy_of_adding_the_first_eV": {"r²SCAN+rVV10": -1.11, "rev-vdW-DF2": -1.0, "optB88-vdW": -1.07, "HSE06-D3(BJ)": -1.19, "ωB97M-V": -1.16, "spread": "0.19 eV (17%)"}, "loss_by_H₂O": {"equation": "C₂H₃O₂* + H₂O → AcOH + OH*", "doubts": ["Some of these results are doubtful; see the notes after them."], "note": "In r²SCAN+rVV10 its top is crossed far faster than this, and the rate is set by the escape of what leaves.", "reaction_energy_with_the_by_product_adsorbed_eV": {"r²SCAN+rVV10": 0.06, "rev-vdW-DF2": 0.17, "optB88-vdW": 0.11, "HSE06-D3(BJ)": 0.15, "ωB97M-V": 0.13, "spread": "0.11 eV"}, "reaction_energy_with_the_by_product_in_the_gas_eV": {"r²SCAN+rVV10": 1.16, "rev-vdW-DF2": 1.02, "optB88-vdW": 1.14, "HSE06-D3(BJ)": 1.1, "ωB97M-V": 1.24, "spread": "0.22 eV (19%)"}, "vibrations": "calculated", "log10_rate_per_molecule_per_second": {"r²SCAN+rVV10": [-8.4, -3.5, -1.4], "rev-vdW-DF2": [-5.1, -2.0, -1.1], "optB88-vdW": [-7.3, -3.0, -1.2], "HSE06-D3(BJ)": [-6.5, -2.6, -1.2], "ωB97M-V": [-9.4, -4.2, -2.0], "spread": [4.3, 2.2, 0.9]}, "notes_on_the_results": {"doubts": ["A stretch of its way has no located saddle, and a higher one may lie there.", "Its saddle is very loose, or another motion's.", "The layer is crowded, in that its weakest molecule gains 0.8 eV less than a lone one in r²SCAN+rVV10. Any one molecule's loss can relieve that, so a fast loss may only thin the layer."]}}}}, "precursor_on_a_full_layer": {"Cu(111)": {"cell": "1.48 nm², with 178 atoms in the slab and its layer, 2×2 k-points and a cutoff of 540 eV", "doubts": ["Some of these results are doubtful; see the notes after them."], "whole_molecule": {"held_by": "bonding of its Hf to an inhibitor's O", "shortest_distances_Å": {"its Hf to an inhibitor's O": 2.02}, "height_of_its_Hf_above_the_undisturbed_layer's_highest_heavy_atom_Å": 2.2, "bader_charge_of_the_bound_molecule_e": -0.16, "binding_energy_eV": {"r²SCAN+rVV10": -1.05, "rev-vdW-DF2": -0.76, "optB88-vdW": -0.94, "spread": "0.29 eV (28%)"}, "vibrations": "estimated", "desorption": {"log10_prefactor_per_second_at_250_C": 16.8, "log10_rate_constant_per_second": {"r²SCAN+rVV10": [5.0, 7.3, 8.8], "rev-vdW-DF2": [8.5, 10.1, 11.2], "optB88-vdW": [6.3, 8.4, 9.7], "spread": [3.5, 2.8, 2.4]}}}, "other_reactions": [{"equation": "[C₂H₃O₂]* + HfCl₄ → Cl* + [C₂H₃O₂]HfCl₃*, where the inhibitor's group is in square brackets", "r²SCAN+rVV10": {"reaction_energy_eV": -1.38}, "notes_on_the_results": {"doubts": ["At 250 °C its product mostly falls back."]}}], "notes_on_the_results": {"doubts": ["The search moved inhibitors by up to 2.6 Å across the face, and the energies include that. No barrier to those moves was calculated, so the layer may block more than this shows."]}}}, "precursor_on_a_layer_with_one_molecule_missing": {"Cu(111)": {"cell": "1.48 nm², with 171 atoms in the slab and its layer, 2×2 k-points and a cutoff of 540 eV", "doubts": ["Some of these results are doubtful; see the notes after them."], "not_searched": ["The products of scission of its Hf–Cl bond didn't keep their bonds as DFT relaxed them."], "whole_molecule": {"held_by": "bonding of its Hf to an inhibitor's O and bonding of its Cl to the face's Cu", "shortest_distances_Å": {"its Cl to the face's Cu": 2.35, "its Hf to an inhibitor's O": 2.06}, "height_of_its_Hf_above_the_undisturbed_layer's_highest_heavy_atom_Å": 0.4, "bader_charge_of_the_bound_molecule_e": -0.04, "binding_energy_eV": {"r²SCAN+rVV10": -2.28, "rev-vdW-DF2": -1.82, "optB88-vdW": -2.08, "spread": "0.46 eV (20%)"}, "vibrations": "estimated", "desorption": {"log10_prefactor_per_second_at_250_C": 16.8, "log10_rate_constant_per_second": {"r²SCAN+rVV10": [-9.6, -4.6, -1.1], "rev-vdW-DF2": [-4.2, -0.1, 2.6], "optB88-vdW": [-7.2, -2.6, 0.5], "spread": [5.4, 4.5, 3.7]}}}, "notes_on_the_results": {"doubts": ["The search moved inhibitors by up to 2.5 Å across the face, and the energies include that. No barrier to those moves was calculated, so the layer may block more than this shows."]}}, "ZrO₂": {"cell": "1.33 nm², with 151 atoms in the slab and its layer, 1×1 k-points and a cutoff of 540 eV", "not_searched": ["The clean face's reaction HfCl₄ → HfCl₃* + Cl* wasn't searched here."], "whole_molecule": {"held_by": "bonding of its Hf to the face's O, bonding of its Cl to the face's Zr, bonding of its Hf to an inhibitor's O and hydrogen bonding of its Cl to the face's H", "shortest_distances_Å": {"its Hf to an inhibitor's O": 2.32, "its Cl to the face's Zr": 2.68, "its Hf to the face's O": 2.06}, "height_of_its_Hf_above_the_undisturbed_layer's_highest_heavy_atom_Å": -1.1, "bader_charge_of_the_bound_molecule_e": -0.13, "binding_energy_eV": {"r²SCAN+rVV10": -2.3, "rev-vdW-DF2": -1.85, "optB88-vdW": -2.16, "HSE06-D3(BJ)": -2.52, "ωB97M-V": -2.6, "spread": "0.75 eV (33%)"}, "vibrations": "estimated", "desorption": {"log10_prefactor_per_second_at_250_C": 17.3, "log10_rate_constant_per_second": {"r²SCAN+rVV10": [-8.7, -3.7, -0.4], "rev-vdW-DF2": [-3.4, 0.6, 3.2], "optB88-vdW": [-7.1, -2.4, 0.8], "HSE06-D3(BJ)": [-11.4, -5.9, -2.2], "ωB97M-V": [-12.3, -6.6, -2.8], "spread": [8.9, 7.2, 6.0]}}}, "fastest_reaction_by_r²SCAN+rVV10_at_250_C": {"equation": "O–H* + HfCl₄ → O–HfCl₃* + HCl", "sort": "exchange of its Cl with the face's O–H", "lengths_at_its_top_Å": {"O–H, parting": 2.13, "H–Cl, forming": 1.31, "Hf–O, forming": 1.96}, "reaction_energy_with_the_by_product_in_the_gas_eV": {"r²SCAN+rVV10": -0.97, "rev-vdW-DF2": -0.73, "optB88-vdW": -0.97, "HSE06-D3(BJ)": -1.18, "ωB97M-V": -1.22, "spread": "0.49 eV (51%)"}, "desorption_barrier_of_the_by_product_eV": {"r²SCAN+rVV10": 0.7, "rev-vdW-DF2": 0.57, "optB88-vdW": 0.66, "HSE06-D3(BJ)": 0.68, "ωB97M-V": 0.68, "spread": "0.13 eV (19%)"}, "vibrations": "from the clean face and estimated", "log10_prefactor_per_second_at_250_C": 13.1}, "other_reactions": [{"equation": "[C₂H₃O₂]* + HfCl₄ → Cl* + [C₂H₃O₂]HfCl₃*, where the inhibitor's group is in square brackets", "doubts": ["Its way in between the inhibitors wasn't followed all the way from the gas, and may have a higher point.", "Some of these results are doubtful; see the notes after them."], "notes_on_the_results": {"doubts": ["At 250 °C its product mostly falls back.", "Its saddle is so flat that the precursor's and the reacting atoms' vibrations show no unstable mode, so it may be only a shoulder.", "Other bonds changed too, or an inhibitor was pushed up, and the energies include that."]}}]}}, "run_times": {"about": "Measured hours of all the calculations that this pair draws on, most of which other records share. A card is a GPU.", "programs": ["dft", "dft", "PET-MAD-S 1.6.0", "dft-python", "simple-dftd3 1.7"], "r²SCAN+rVV10": {"core_hours": 928.13, "card_hours": 0.19}, "rev-vdW-DF2": {"core_hours": 160.18}, "optB88-vdW": {"core_hours": 171.48}, "HSE06-D3(BJ)": {"core_hours": 0.39, "card_hours": 0.22}, "ωB97M-V": {"core_hours": 1.07, "card_hours": 0.58}, "searches, and other runs": {"core_hours": 779.7, "card_hours": 0.32}}}